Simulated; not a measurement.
{"property": "core-level binding energies and their shifts (XPS)", "surface": "hydroxylated monoclinic HfO₂(-111), with 2.3 terminal OH and 2.3 bridging OH per nm²", "species": "Ti(OiPr)4 (tetraisopropoxotitanium), adsorbed whole. 2 of its O are each bonded to 1 Hf of the surface; its Ti is bonded to 2 O of the surface.", "structure_from": "r²SCAN+rVV10 in our DFT code relaxed it, after a search with a learned potential. It's a structure in which the adsorbate stays whole, but not the lowest. In that functional it lies at -3.40 eV from the clean slab and the free adsorbate.", "series": ["Core levels after adsorption of compounds of Ti on hydroxylated monoclinic HfO₂(-111), with 2.3 terminal OH and 2.3 bridging OH per nm², changing the ligands", "Core levels after adsorption of Ti(OiPr)4 on hydroxylated crystalline oxides, changing the oxide", "Core levels after adsorption of Ti(OiPr)4 on the metals, nitrides and oxides that meet in selective deposition, changing the surface", "Core levels after adsorption of Ti(OiPr)4 on monoclinic HfO₂(-111), changing how the surface is ended"], "slab": "The slab was cut from the bulk crystal, with 3 trilayers, of which the lowest is held. Water was split on it, at places that were sought with the learned potential PET-MAD and ranked in r²SCAN+rVV10. Its back has the same ending, which is held too. Its pattern was then repeated in a wider cell. Here its cell has 44 H, 108 O, 48 Hf, Ti and 12 C in all, on 1.75 nm², which makes 0.57 of the added species per nm². A terminal OH can lean over to bridge two Hf at almost no change of energy, so an adsorbate can move it. On the like face of ZrO₂ every OH is bridging.", "definition": "A binding energy is the energy that takes one electron out of that atom's core shell, with the other electrons relaxed and the nuclei held, as in the main line of an X-ray photoelectron spectrum (XPS). It counts from the clean face's vacuum level, with the substrate's own lines held where they are on the clean face, as spectra are aligned in practice. A measured spectrum counts from the sample's Fermi level, and so lies several eV lower, so it's the distances between the lines here, the substrate's included, that compare with one. A shift is this line less the other, so that a positive one is a higher binding energy. Its initial-state part is the change in the depth of the shell's Kohn–Sham level without a hole, and its final-state part is the rest, which is negative where the hole is better screened. Satellites, multiplets and vibrations are left out.", "method": "Plane-wave PAW DFT in VASP 6.6.1, in r²SCAN, HSE06 and PBEsol, all on that one structure, with a cutoff of 450 eV, real-space projectors, Gaussian smearing of 0.05 eV, the Γ point, and the Coulomb kernel cut off across the vacuum. The PAW files are H, O, Hf_sv_GW, Ti_sv and C. Each energy is the difference of two self-consistent total energies, with and without the hole (ΔSCF). The hole is spherical and has no spin, and the rest of the core is frozen. The runs have no spin. The electron leaves the slab. Our own classical correction turns the thin slab, with a hole in every cell, into a thick solid with one hole. It treats the hole as a charge in a layered dielectric (after Komsa and Pasquarello, Phys. Rev. Lett. 110, 095505, 2013), whose permittivity is the slab's own answer to a field in r²SCAN. With a hole the bands' fillings are held, with few or no empty bands, so VASP's warnings of too few bands and of their order are expected. The energy is minimised until a step gains under 3 meV, or for at most 16 steps (twice, if those still gain over 30), in PBEsol from the ground state's orbitals, and then in each other functional from the last one's. That aims at the state which grows out of the ground state, though where the hole pulls an empty level down, electrons can drift into it. Charges are Bader's, from critic2, and count the hole's own. They're only a rough guide to a shift, since a hole makes its atom's basin swell, and the border between two atoms of one element moves easily. So a species' gain of Bader electrons overstates what the hole draws from the slab, most of all where its atom is bonded to the surface. A bond here is a distance within about 0.4 Å of the sum of two covalent radii.", "scale": "The calculation gives only differences, so each functional is made to match one measured line of each element, which no shift depends on: Ti 2p3/2 at 453.8 eV from the Fermi level in titanium (as given by the X-Ray Data Booklet), with HSE06 made to match r²SCAN on TiCl4 gas instead; O 1s at 539.9 eV in H2O gas (as given by Ozaki et al., 2016); C 1s at 290.84 eV in CH4 gas (as given by Wang and Chong, 2025); Hf 4f7/2 at 14.2 eV from the Fermi level in hafnium (as given by the X-Ray Data Booklet), with HSE06 made to match r²SCAN on HfCl4 gas instead. ", "known_errors": "Our lab check was on OH, water and small molecules on oxides, half of them on TiO₂. r²SCAN missed 14 measured shifts between two lines of one element in one sample by 0.30 eV on average, or 11% of their mean size (HSE06 by 0.31 eV and PBEsol by 0.29 eV), and by 1.1 at most, and had the right sign in 14 of the 14 of 0.2 eV or more. It missed 4 distances between lines of unlike elements by 0.34 eV on average, or 0.16% (HSE06 by 0.26 eV and PBEsol by 0.53 eV), and by 0.5 at most. That met our own marks. It had no case like this one, with such a species on this sort of substrate, so these values' errors may be larger. A transition metal's own line in a compound is less sure: r²SCAN missed 6 measured shifts of Ti, Cr, Fe and Co between gases by 0.45 eV on average, or 18% (HSE06 by 0.30 eV). The scale of Ti and Hf is set in a metallic crystal, and carries over to other materials less well. On such scales r²SCAN's binding energies of gases were off from measurements by -0.1 to +0.1 eV for Sn, -1.2 to -0.3 eV for Ti, -1.1 to -0.3 eV for Cr, +0.3 to +0.4 eV for Fe and +0.2 to +0.9 eV for Co (at most 0.3%), and no other element was tested. A distance between such a line and another element's has that error too, and shifts between like compounds should be surer. On the molecules by which we chose the PAW files, r²SCAN's shifts differed on average from those of all-electron PySCF, whose whole core relaxes, by 0.09 eV for Ti (3%; 3 molecules; 0.10 eV in the final-state part alone), 0.03 eV for O (2%; 8 molecules; 0.05 eV in the final-state part alone), 0.05 eV for C (1%; 10 molecules; 0.03 eV in the final-state part alone) and 0.04 eV for Hf (2%; 3 molecules; 0.25 eV in the final-state part alone). In tests on a few insulators and semiconductors, a line moved by 0.03 eV on average and 0.16 at most with the holes twice as far apart, at the same coverage (21 holes, in PBEsol); by 0.03 eV on average and 0.10 at most with a thicker slab (9 holes, in PBEsol); by 0.01 eV on average and 0.08 at most with a finer k-mesh (15 holes, in PBEsol); by 0.03 eV on average and 0.13 at most with a cutoff of 600 eV and exact projectors (9 holes, in r²SCAN). Between our thin slabs of one compound, the distance of the substrate's own lines from each other varies by up to about 0.4 eV (0.7 in SrTiO₃). No shift of a surface species from a free molecule was checked against measurements, and such a one also has the error of the face's vacuum level. The lines are for this coverage, and include the field of the species in the other cells. In three PBEsol tests outside metals, a quarter of the coverage moved a line by 0.14 to 0.37 eV, or 14 to 27% of the species' change to the vacuum level. A line also depends on its structure: bonds 0.02 Å shorter moved one molecule's Hf 4f by 0.22 eV.", "substrate": {"about": "Its own lines are of a hole on one atom near the clean slab's middle, which is only 5 Å under its outermost atoms, moved by their initial-state shifts to the mean of that element's atoms there.", "binding_energy_eV": {"Hf 4f7/2": {"r²SCAN": 21.33, "HSE06": 21.31, "PBEsol": 20.97}, "O 1s": {"r²SCAN": 535.2, "HSE06": 535.2, "PBEsol": 535.35}}, "standard_deviation_of_those_atoms'_levels_in_r²SCAN_eV": {"Hf": 0.05, "O": 0.21}, "electronic_permittivity_in_the_slab's_middle_in_r²SCAN": 4.5, "change_of_the_vacuum_level_from_the_clean_face's_in_r²SCAN_eV": -0.67}, "lines": [{"line": "Ti 2p3/2", "atom": "Ti1", "which_is": "Ti in Ti(OiPr)4, bonded to 4 O, and to 2 O of the surface", "atoms_like_it_with_itself": 1, "bond_lengths_ang": {"O": [1.78, 1.82, 2.0, 2.02], "surface O": [2.13, 2.2]}, "height_over_the_clean_face's_outermost_heavy_atom_ang": 0.9, "binding_energy_eV": {"r²SCAN": 462.57, "HSE06": 462.8, "PBEsol": 462.19}, "shifts": [{"from": "free Ti(OiPr)4's Ti bonded to 4 O", "eV": {"r²SCAN": 0.28, "HSE06": 0.33, "PBEsol": 0.21}, "initial-state_part_in_r²SCAN_eV": 1.5, "final-state_part_in_r²SCAN_eV": -1.22}], "in_r²SCAN": {"bader_charge_without_and_with_the_hole_e": [2.3, 2.08], "species'_gain_of_bader_electrons_with_the_hole": 0.33, "correction_for_the_hole's_images_already_included_eV": 2.24}}, {"line": "O 1s", "atom": "O2", "which_is": "O in Ti(OiPr)4, bonded to C and Ti, and to Hf of the surface", "atoms_like_it_with_itself": 2, "bond_lengths_ang": {"C": [1.44], "Ti": [2.0], "surface Hf": [2.19]}, "height_over_the_clean_face's_outermost_heavy_atom_ang": 0.4, "binding_energy_eV": {"r²SCAN": 536.11, "HSE06": 536.12, "PBEsol": 536.21}, "shifts": [{"from": "the substrate's own line", "eV": {"r²SCAN": 0.9, "HSE06": 0.92, "PBEsol": 0.86}, "initial-state_part_in_r²SCAN_eV": 0.48, "final-state_part_in_r²SCAN_eV": 0.42}, {"from": "free Ti(OiPr)4's O bonded to C and Ti", "initial-state_part_in_r²SCAN_eV": 0.8, "final-state_part_in_r²SCAN_eV": -1.02}], "in_r²SCAN": {"bader_charge_without_and_with_the_hole_e": [-1.2, -0.73], "species'_gain_of_bader_electrons_with_the_hole": 0.2, "range_of_the_like_atoms'_initial-state_shifts_from_this_one_eV": [0.0, 0.07], "correction_for_the_hole's_images_already_included_eV": 2.17}}, {"line": "C 1s", "atom": "C3", "which_is": "C in Ti(OiPr)4, bonded to H, O and 2 C", "atoms_like_it_with_itself": 4, "bond_lengths_ang": {"H": [1.1], "O": [1.41], "C": [1.52, 1.52]}, "height_over_the_clean_face's_outermost_heavy_atom_ang": 1.8, "binding_energy_eV": {"r²SCAN": 291.2, "HSE06": 291.25, "PBEsol": 291.22}, "shifts": [{"from": "free Ti(OiPr)4's C bonded to H, O and 2 C", "eV": {"r²SCAN": -0.55, "HSE06": -0.58, "PBEsol": -0.56}, "initial-state_part_in_r²SCAN_eV": 0.46, "final-state_part_in_r²SCAN_eV": -1.01}], "in_r²SCAN": {"bader_charge_without_and_with_the_hole_e": [0.53, -0.53], "species'_gain_of_bader_electrons_with_the_hole": 0.14, "range_of_the_like_atoms'_initial-state_shifts_from_this_one_eV": [-0.09, 0.26], "correction_for_the_hole's_images_already_included_eV": 2.28}}, {"line": "O 1s", "atom": "O4", "which_is": "O in Ti(OiPr)4, bonded to C and Ti", "atoms_like_it_with_itself": 2, "bond_lengths_ang": {"C": [1.41], "Ti": [1.82]}, "height_over_the_clean_face's_outermost_heavy_atom_ang": 2.5, "binding_energy_eV": {"r²SCAN": 536.01, "HSE06": 535.98, "PBEsol": 536.15}, "shifts": [{"from": "the substrate's own line", "eV": {"r²SCAN": 0.8, "HSE06": 0.79, "PBEsol": 0.8}, "initial-state_part_in_r²SCAN_eV": 0.35, "final-state_part_in_r²SCAN_eV": 0.45}, {"from": "free Ti(OiPr)4's O bonded to C and Ti", "eV": {"r²SCAN": -0.32, "HSE06": -0.35, "PBEsol": -0.29}, "initial-state_part_in_r²SCAN_eV": 0.67, "final-state_part_in_r²SCAN_eV": -0.99}], "in_r²SCAN": {"bader_charge_without_and_with_the_hole_e": [-1.14, -0.7], "species'_gain_of_bader_electrons_with_the_hole": 0.2, "correction_for_the_hole's_images_already_included_eV": 2.33}}, {"line": "C 1s", "atom": "C5", "which_is": "C in Ti(OiPr)4, bonded to 3 H and C", "atoms_like_it_with_itself": 8, "bond_lengths_ang": {"H": [1.09, 1.09, 1.09], "C": [1.52]}, "height_over_the_clean_face's_outermost_heavy_atom_ang": 2.7, "binding_energy_eV": {"r²SCAN": 289.71, "HSE06": 289.72, "PBEsol": 289.73}, "shifts": [{"from": "free Ti(OiPr)4's C bonded to 3 H and C", "eV": {"r²SCAN": -0.44, "HSE06": -0.46, "PBEsol": -0.44}, "initial-state_part_in_r²SCAN_eV": 0.47, "final-state_part_in_r²SCAN_eV": -0.91}], "in_r²SCAN": {"bader_charge_without_and_with_the_hole_e": [-0.03, -1.1], "species'_gain_of_bader_electrons_with_the_hole": 0.12, "range_of_the_like_atoms'_initial-state_shifts_from_this_one_eV": [-0.25, 0.27], "correction_for_the_hole's_images_already_included_eV": 2.36}}, {"line": "Hf 4f7/2", "atom": "Hf6", "which_is": "surface Hf bonded to 6 O, and to O of the species", "atoms_like_it_with_itself": 2, "bond_lengths_ang": {"O": [2.03, 2.11, 2.15, 2.16, 2.21, 2.23], "species O": [2.14]}, "height_over_the_clean_face's_outermost_heavy_atom_ang": -1.5, "binding_energy_eV": {"r²SCAN": 21.3, "HSE06": 21.3, "PBEsol": 20.94}, "shifts": [{"from": "the substrate's own line", "eV": {"r²SCAN": -0.03, "HSE06": -0.01, "PBEsol": -0.04}, "initial-state_part_in_r²SCAN_eV": -0.09, "final-state_part_in_r²SCAN_eV": 0.06}], "in_r²SCAN": {"bader_charge_without_and_with_the_hole_e": [2.67, 2.82], "range_of_the_like_atoms'_initial-state_shifts_from_this_one_eV": [0.0, 0.14], "correction_for_the_hole's_images_already_included_eV": 1.99}}, {"line": "O 1s", "atom": "O7", "which_is": "surface O bonded to 3 Hf, and to Ti of the species", "atoms_like_it_with_itself": 1, "bond_lengths_ang": {"Hf": [2.19, 2.23, 2.27], "species Ti": [2.13]}, "height_over_the_clean_face's_outermost_heavy_atom_ang": -1.2, "binding_energy_eV": {"r²SCAN": 534.92, "HSE06": 534.96, "PBEsol": 535.06}, "shifts": [{"from": "the substrate's own line", "eV": {"r²SCAN": -0.28, "HSE06": -0.24, "PBEsol": -0.28}, "initial-state_part_in_r²SCAN_eV": -0.21, "final-state_part_in_r²SCAN_eV": -0.07}], "in_r²SCAN": {"bader_charge_without_and_with_the_hole_e": [-1.33, -0.82], "correction_for_the_hole's_images_already_included_eV": 2.04}}, {"line": "O 1s", "atom": "O8", "which_is": "surface O bonded to H and Hf, and to Ti of the species", "atoms_like_it_with_itself": 1, "bond_lengths_ang": {"H": [0.96], "Hf": [2.08], "species Ti": [2.2]}, "hydrogen_bonds": ["accepted from O, 2.29 Å from the H"], "height_over_the_clean_face's_outermost_heavy_atom_ang": 0.1, "binding_energy_eV": {"r²SCAN": 536.57, "HSE06": 536.57, "PBEsol": 536.56}, "shifts": [{"from": "the substrate's own line", "eV": {"r²SCAN": 1.36, "HSE06": 1.37, "PBEsol": 1.21}, "initial-state_part_in_r²SCAN_eV": 0.41, "final-state_part_in_r²SCAN_eV": 0.95}], "in_r²SCAN": {"bader_charge_without_and_with_the_hole_e": [-1.28, -0.84], "correction_for_the_hole's_images_already_included_eV": 2.11}}], "agreement_of_the_functionals": {"shifts_whose_sign_they_agree_on": 9, "shifts_whose_sign_they_disagree_on": 0, "other_shifts_within_0.1_eV_of_zero_in_one_or_more": 1, "their_mean_span": "0.05 eV, or 11% of the shifts' mean size"}, "clean_face's_top_atoms'_binding_energies_in_r²SCAN_eV": ["O bonded to H and Hf, 0.0 Å deep: 535.96", "Hf bonded to 7 O, 1.9 Å deep: 21.28", "Hf bonded to 7 O, 2.2 Å deep: 21.59", "O bonded to H and 2 Hf, 0.6 Å deep: 536.22", "O bonded to 3 Hf, 1.3 Å deep: 534.75", "O bonded to 3 Hf, 1.2 Å deep: 535.15", "Hf bonded to 6 O, 1.9 Å deep: 21.52", "O bonded to 4 Hf, 2.8 Å deep: 535.51", "O bonded to 3 Hf, 2.0 Å deep: 534.75", "O bonded to 3 Hf, 1.7 Å deep: 535.11", "O bonded to 3 Hf, 3.2 Å deep: 535.19"], "structure": {"about": "In Å, with z along the outward normal. The atoms with lines are numbered, and the rest of the species and the slab's nearest atoms follow.", "cell_ang": [[14.53, 0.0, 0.0], [-5.945, 12.018, 0.0], [0.0, 0.0, 27.0]], "atoms": ["Ti1 0.00 0.00 0.00", "O2 -1.00 -1.66 -0.51", "C3 2.22 -2.06 0.85", "O4 -0.81 0.49 1.56", "C5 1.64 -3.14 1.75", "Hf6 1.83 1.31 -2.47", "O7 0.05 0.01 -2.13", "O8 -1.70 1.14 -0.80", "C 3.53 -1.54 1.41", "O 1.30 -1.00 0.69", "H 3.95 -0.76 0.77", "H 3.39 -1.12 2.41", "H 4.26 -2.35 1.48", "H 2.40 -2.49 -0.14", "H 1.37 -2.72 2.73", "H 0.76 -3.59 1.30", "H 2.38 -3.93 1.91", "C 0.56 3.37 1.06", "C 1.70 2.56 0.48", "C 2.59 1.90 1.52", "O 1.18 1.58 -0.45", "H -0.02 3.83 0.26", "H -0.09 2.75 1.68", "H 0.97 4.18 1.69", "H 2.31 3.23 -0.11", "H 3.45 1.44 1.03", "H 2.96 2.66 2.21", "H 2.06 1.14 2.08", "C -2.15 1.14 3.42", "C -1.07 0.20 2.92", "C 0.19 0.27 3.76", "H -2.42 0.90 4.45", "H -1.80 2.17 3.38", "H -3.05 1.05 2.81", "H -1.45 -0.83 2.97", "H 0.56 1.30 3.80", "H 0.97 -0.37 3.34", "H -0.02 -0.05 4.78", "C -1.74 -3.83 0.42", "C -1.64 -2.33 0.60", "C -3.00 -1.73 0.91", "H -1.84 -4.31 1.40", "H -0.86 -4.24 -0.07", "H -2.66 -4.10 -0.13", "H -0.97 -2.16 1.46", "H -3.37 -2.14 1.86", "H -2.94 -0.64 1.02", "H -3.72 -1.97 0.13", "H -2.14 1.70 -0.15", "O 3.71 2.00 -2.85", "Hf -1.56 1.43 -2.86", "H -0.62 -6.00 -1.18", "O 2.13 -0.09 -4.03", "H 3.77 0.06 -1.17", "O 0.91 -5.06 -0.91", "O 0.27 2.16 -3.69", "O 1.86 3.50 -2.20", "O 2.97 -0.31 -1.61", "Hf -0.71 -1.98 -2.65", "H -3.62 -0.06 -1.13", "O -4.45 -0.34 -1.56", "O -2.64 -2.75 -2.20", "Hf -2.54 -4.84 -2.62", "O 5.20 1.06 -0.90", "O -0.12 5.74 -1.57", "O -2.18 -0.49 -3.47", "H 5.90 0.61 -0.42", "O -1.44 -6.36 -1.58", "O 1.37 -2.48 -2.62", "O -0.63 -4.08 -2.80", "H 1.61 -5.52 -0.45", "O -3.54 1.96 -2.74"]}, "run_times": ["the ground state of a slab in VASP, in PBEsol and then r²SCAN and then HSE06, with its answer to a field (213 atoms): 8,852 s on 16 vCPUs (Intel Xeon).", "a core hole of a slab in VASP, in PBEsol and then r²SCAN and then HSE06, 8 runs (213 atoms): 4,660 to 10,214 s each on 16 vCPUs (AMD EPYC, Intel Xeon)."]}